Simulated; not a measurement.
{"formula": "Y2Pt4InSi3", "space_group": "P-4m2", "property": "electric field gradients and quadrupole couplings", "method": {"name": "r²SCAN", "program": "dft", "known_error": "These runs use's own PAW data, which differ from the ground state's."}, "notes": ["The gradients are for atoms at rest. Vzz is the tensor's principal value of largest size. A coupling is the size of eQVzz/h, for the isotope's tabulated quadrupole moment Q (Stone, IAEA, INDC(NDS)-0833, 2021). A site's number counts its element's sites in the structure's order.", "Spin–orbit coupling is left out, which can move the gradients at and beside Pt and In. In our tests it moved some heavy elements' by next to nothing, and Bi's in Bi₂Se₃ by over half."], "caution": "Some of these results are doubtful; see the notes after them.", "values": {"sites": {"Y": {"Vzz_1e21_V_per_m2": 4.49, "asymmetry": 0.32}, "Pt1": {"Vzz_1e21_V_per_m2": -3.6, "asymmetry": 0.0, "Vzz_axis": "along c"}, "Pt2": {"Vzz_1e21_V_per_m2": -3.63, "asymmetry": 0.0, "Vzz_axis": "along c"}, "Pt3": {"Vzz_1e21_V_per_m2": -6.8, "asymmetry": 0.61, "Vzz_axis": "along c (towards a neighbouring Si)"}, "In": {"Vzz_1e21_V_per_m2": -9.15, "asymmetry": 0.0, "isotope": "115In", "quadrupole_coupling_size_MHz": 171, "highest_NQR_line_MHz": 28.5}, "Si1": {"Vzz_1e21_V_per_m2": -0.61, "asymmetry": 0.0}, "Si2": {"Vzz_1e21_V_per_m2": -1.65, "asymmetry": 0.09}}}, "structure": {"cell": {"a": 4.154, "c": 10.53}, "sites": [["Y", "2g", 0, 0.5, 0.2398], ["Pt", "1a", 0, 0, 0], ["Pt", "1b", 0.5, 0.5, 0], ["Pt", "2g", 0, 0.5, 0.6532], ["In", "1c", 0.5, 0.5, 0.5], ["Si", "1d", 0, 0, 0.5], ["Si", "2g", 0, 0.5, 0.874]], "relaxed_in": "r²SCAN", "starting_structure": "a calculated one from the Alexandria database"}, "ground_state": {"method": "r²SCAN", "program": "dft", "energy_above_hull_meV_per_atom": 66, "magnetic_order": "none"}, "notes_on_the_results": {"notes": ["At Pt3, a coarser mesh of k-points changes the gradient by 5%.", "By Löwdin's projections in the DFT code, Pt1's d orbitals hold 9.00 electrons, and dxy + dx²−y² − (dxz + dyz)/2 − dz² is −0.03, with z along the axis of Vzz; Pt2's d orbitals hold 8.99 electrons, and dxy + dx²−y² − (dxz + dyz)/2 − dz² is −0.02, with z along the axis of Vzz; Pt3's d orbitals hold 9.03 electrons, and dxy + dx²−y² − (dxz + dyz)/2 − dz² is +0.05, with z along the axis of Vzz. These counts move charge from anions to cations, so they compare only between sites with like neighbours, and to about 0.03 electron. A positive imbalance makes Vzz more positive, but uneven p orbitals, which aren't counted, often outweigh it.", "The gradient at Pt1, Pt2 and Pt3 is what is left of large parts that cancel.", "At Y, In, Si1 and Si2, a coarser mesh of k-points may change the gradient by up to a quarter, or by 0.04 × 10²¹ V/m² where it is small.", "We haven't compared a gradient at Pt1, Pt2 and Pt3 with measurement, so the known error doesn't cover it."]}, "run_times": {"this_property": ["r²SCAN single point with electric field gradients (10 atoms, 2,250 k-points): 2.5 min on 4 vCPUs (Intel Xeon).", "r²SCAN single point with electric field gradients on a coarser k-mesh as a check (10 atoms, 968 k-points): 35 s on 4 vCPUs (Intel Xeon).", "r²SCAN single point (10 atoms, 486 k-points): 34 s on 4 vCPUs (AMD EPYC).", "Together these used 14 vCPU-minutes."]}}